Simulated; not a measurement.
{"series": "Capture at the levels of v_As in zinc-blende BAs", "what_changes": "the charge", "about": "These values are gathered from the members' own records, and the series may have further members that aren't given here. A pair of members is compared in the methods that have both. The methods disagree on it if two put it in opposite orders, each by more than any stated margin, and it's otherwise too close to tell if one is within that margin. Signs are counted likewise. A percentage is null where the mean size is within the margin. Agreement between methods doesn't show that they're right.", "quantities": [{"quantity": "the level above the valence band, in eV", "methods_and_checks": ["DFT, in supercells of 120 to 224 sites, with the screened hybrid HSE06, r²SCAN with 1/ε∞ of exact exchange (DD-r²SCAN), the middle-range hybrid HISS and plain r²SCAN. Each has its own band edges and its own curves, along the line between the two charges' minima. A small v is a vacancy. HSE06's levels passed their lab check, missing 55 measured ones, mostly in Si, Ge and GaN, by 0.13 eV on average (10% of the gap), while HISS's and r²SCAN's failed it. HSE06's differences within a host missed by 0.14 eV, nearly their own mean size, its only three in oxides were about 0.4 eV too shallow, and no gate oxide or silicon nitride was checked."], "members": [{"member": "(+1/0)", "note": "Its own record has further notes. The search for starts, in HSE06 or r²SCAN, met a state well under its own lowest v_As(+1), at this charge or another, in which the host had rearranged further or another defect had formed. That state wasn't taken as a start. The search for starts, in HSE06 or r²SCAN, met a state well under its own lowest v_As(0), at this charge or another, in which the host had rearranged further or another defect had formed. That state wasn't taken as a start."}, {"member": "(0/-1)", "note": "Its own record has further notes. The search for starts, in HSE06 or r²SCAN, met a state well under its own lowest v_As(0), at this charge or another, in which the host had rearranged further or another defect had formed. That state wasn't taken as a start. The search for starts, in HSE06 or r²SCAN, met a state well under its own lowest v_As(-1), at this charge or another, in which the host had rearranged further or another defect had formed. That state wasn't taken as a start."}]}, {"quantity": "the mean of the two charges' relaxation energies, in eV", "methods_and_checks": ["DFT, in supercells of 120 to 224 sites, with the screened hybrid HSE06, r²SCAN with 1/ε∞ of exact exchange (DD-r²SCAN), the middle-range hybrid HISS and plain r²SCAN. Each has its own band edges and its own curves, along the line between the two charges' minima. A small v is a vacancy. These missed their lab check: 20 in HSE06, mostly in GaN, were too large by 0.17 eV on average (53% of their mean), as an offset and not a factor, though changes within a host were good to 28%."], "members": [{"member": "(+1/0)", "note": "Its own record has further notes. ", "HSE06": 0.07, "DD-r²SCAN": 0.06, "HISS": 0.08, "r²SCAN": 0.06}, {"member": "(0/-1)", "note": "Its own record has further notes. ", "HSE06": 0.06, "DD-r²SCAN": 0.06, "HISS": 0.08, "r²SCAN": 0.06}], "agreement": {"margin": 0.03, "all methods": {"on_each_member's_sign": {"agree": 2, "disagree": 0}, "on_each_pair's_order": {"agree": 0, "disagree": 0}}, "DD-r²SCAN against HSE06": {"on_each_member's_sign": {"agree": 2, "disagree": 0}, "on_each_pair's_order": {"agree": 0, "disagree": 0}, "mean_difference": -0.005, "mean_absolute_difference_as_percent_of_the_mean_size": 7.7, "mean_absolute_difference_in_changes_between_members_as_percent_of_their_mean_size": null}, "HISS against HSE06": {"on_each_member's_sign": {"agree": 2, "disagree": 0}, "on_each_pair's_order": {"agree": 0, "disagree": 0}, "mean_difference": 0.015, "mean_absolute_difference_as_percent_of_the_mean_size": 23.1, "mean_absolute_difference_in_changes_between_members_as_percent_of_their_mean_size": null}, "r²SCAN against HSE06": {"on_each_member's_sign": {"agree": 2, "disagree": 0}, "on_each_pair's_order": {"agree": 0, "disagree": 0}, "mean_difference": -0.005, "mean_absolute_difference_as_percent_of_the_mean_size": 7.7, "mean_absolute_difference_in_changes_between_members_as_percent_of_their_mean_size": null}}}, {"quantity": "the classical barrier to capturing a hole, in eV, where the level is in the gap and the curves give one under 2.5", "methods_and_checks": ["DFT, in supercells of 120 to 224 sites, with the screened hybrid HSE06, r²SCAN with 1/ε∞ of exact exchange (DD-r²SCAN), the middle-range hybrid HISS and plain r²SCAN. Each has its own band edges and its own curves, along the line between the two charges' minima. A small v is a vacancy. These missed their lab check: half of 16 in HSE06 were 0.12 to 2.3 eV where the measured activation energy is under 0.09, so a high one doesn't show that the real capture is slow."], "members": [{"member": "(+1/0)", "note": "Its own record has further notes. "}, {"member": "(0/-1)", "note": "Its own record has further notes. HSE06's is over 2.5. r²SCAN's rests on an extended curve."}]}]}